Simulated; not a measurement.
{"formula": "Sr2Ag3RuO6", "space_group": "C2/m", "property": "lattice thermal conductivity", "of": {"temperature_K": 300}, "method": {"name": "harmonic phonons by finite displacements in r²SCAN", "program": "Our DFT code for the forces and phonopy 4.13 for the interpolation, with our own scripts for the force constants and sums", "known_error": "In our tests of r²SCAN, 11 of 136 crystals with a measured structure had an imaginary mode, and in 7 crystals whose lowest mode was at 20i to 73i cm⁻¹, VASP's lay within 9 cm⁻¹ of it."}, "notes": ["The remaining notes are on the crystal's structure and ground state.", "r²SCAN can choose the wrong magnetic order, or give one to a crystal that really has none."], "caution": "Some of these results are doubtful; see the notes after them.", "values": {"conductivity_W_per_m_K": null}, "structure": {"cell": {"a": 6.035, "b": 10.613, "c": 6.568, "beta": 108.94}, "sites": [["Ag", "2a", 0, 0, 0], ["Ag", "4g", 0, 0.3655, 0], ["Sr", "4h", 0, 0.1672, 0.5], ["Ru", "2d", 0, 0.5, 0.5], ["O", "4i", 0.1653, 0, 0.3272], ["O", "8j", 0.0733, 0.3646, 0.3275]], "relaxed_in": "r²SCAN", "starting_structure": "a calculated one from the Alexandria database"}, "ground_state": {"method": "r²SCAN", "program": "our DFT code", "energy_above_hull_meV_per_atom": 38, "magnetic_order": "antiferromagnetic"}, "notes_on_the_results": {"notes": ["No conductivity was calculated, since the Boltzmann equation needs every phonon to be real.", "There are imaginary modes at 2 of the 6 wavevectors that were calculated. The lowest calculated mode is 29i cm⁻¹ at Γ. It has 56% of its kinetic energy on Sr, 34% on Ag and 10% on O. Sr moves furthest. So the crystal would distort at 0 K, unless zero-point motion prevents it. Heat can make such a structure stable, which harmonic phonons can't show.", "The remaining notes are on the crystal's structure and ground state.", "Without a U, the gap in r²SCAN of a compound with moments on an open d shell can be several times too narrow.", "The ground state leaves out spin–orbit coupling, which is strong on Ru, and can change or remove the moments, and with them the order and any gap."]}, "run_times": {"this_property": ["Our DFT code, r²SCAN single point, 100 runs (spin-polarised): from 55 s (24 atoms, 128 k-points) to 5.3 min (48 atoms, 64 k-points) on 16 vCPUs, summing to 3.7 h.", "Our DFT code, PBEsol+U single point (24 atoms, 30 k-points, spin-polarised): 36 s on 4 vCPUs (AMD EPYC).", "Our DFT code, PBEsol+U single point, 2 runs (24 atoms, spin-polarised): 29 s (128 k-points) and 35 s (120 k-points) on 16 vCPUs (AMD EPYC).", "Our DFT code, PBEsol+U relaxation (24 atoms, 50 k-points, spin-polarised, 5 steps): 27 s on 16 vCPUs (AMD EPYC).", "Our DFT code, PBEsol+U single point with band energies, 2 runs (24 atoms, 120 k-points, spin-polarised): 30 s (bands at 5 k-points) and 56 s (bands at 119 k-points) on 16 vCPUs (AMD EPYC).", "Our DFT code, PBEsol+U DFPT permittivity and Born charges with their ground state (24 atoms, 75 k-points, further k-points of its own for the field's response, spin-polarised): 3.4 min on 16 vCPUs (AMD EPYC).", "phonopy, phonon spectrum and thermal properties from given force constants (12 atoms): 6 s on 4 vCPUs (AMD EPYC).", "phonopy, phonon density of states from given force constants (12 atoms): 4 s on 4 vCPUs (AMD EPYC).", "Together these used 61 vCPU-hours."]}}